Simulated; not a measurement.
{"formula": "C7H3KN2O6", "space_group": "C2/c", "property": "phonon spectrum", "method": {"name": "harmonic phonons by finite displacements in r²SCAN+rVV10", "program": "Our DFT code for the forces and phonopy 4.13 for the interpolation, with our own scripts for the force constants and sums", "known_error": "In our tests of r²SCAN, 11 of 136 crystals with a measured structure had an imaginary mode, and in 7 crystals whose lowest mode was at 20i to 73i cm⁻¹, VASP's lay within 9 cm⁻¹ of it."}, "notes": ["The LO–TO splitting is from Born charges and ε∞ found by perturbation theory in our DFT code with r²SCAN.", "The optical frequencies at Γ are without the shift of the longitudinal modes.", "The zone's boundary is listed only where a wave doubles the cell.", "A negative frequency is an imaginary one.", "Wavevectors q are in the reciprocal axes of the conventional cell. After ≡ comes the shortest equivalent one.", "The remaining notes are on the crystal's structure and ground state.", "The gap in r²SCAN+rVV10 is typically 20 to 30% too narrow, by our tests."], "caution": "Some of these results are doubtful; see the notes after them.", "values": {"has_imaginary_modes": null, "highest_frequency_cm-1": 3221, "optical_frequencies_at_gamma_cm-1": [23, 23, 49, 65, 68, 84, 85, 95, 103, 108, 110, 121, 130, 130, 134, 139, 139, 145, 151, 154, 158, 163, 169, 179, 181, 196, 203, 216, 219, 224, 238, 322, 323, 346, 347, 372, 374, 382, 382, 464, 464, 475, 477, 534, 534, 536, 536, 615, 615, 658, 660, 725, 726, 732, 734, 742, 745, 783, 783, 800, 801, 831, 835, 930, 931, 934, 936, 947, 947, 959, 959, 981, 981, 1015, 1018, 1080, 1084, 1098, 1098, 1199, 1199, 1232, 1234, 1337, 1340, 1360, 1362, 1386, 1399, 1399, 1402, 1434, 1437, 1461, 1463, 1531, 1540, 1545, 1566, 1600, 1602, 1633, 1639, 1641, 1651, 3211, 3212, 3212, 3212, 3219, 3219], "highest_longitudinal_frequency_at_gamma_cm-1": 3221, "frequencies_at_zone_boundary_cm-1": {"q = (1, 0, 0) ≡ (0, 1, 0)": [-13, 13, 38, 38, 51, 55, 58, 73, 81, 90, 92, 92, 116, 116, 122, 124, 128, 133, 138, 144, 145, 147, 148, 150, 164, 170, 184, 190, 195, 206, 212, 219, 223, 238, 322, 323, 347, 349, 373, 373, 382, 382, 464, 464, 475, 477, 534, 536, 536, 537, 615, 615, 658, 660, 728, 730, 732, 735, 743, 744, 783, 783, 800, 801, 831, 833, 930, 933, 934, 935, 947, 947, 959, 959, 981, 982, 1016, 1016, 1080, 1083, 1098, 1100, 1199, 1199, 1233, 1234, 1338, 1339, 1360, 1368, 1396, 1399, 1400, 1402, 1435, 1435, 1463, 1464, 1536, 1536, 1563, 1566, 1602, 1604, 1638, 1640, 1641, 1647, 3211, 3212, 3212, 3212, 3219, 3221], "q = (1/2, 1/2, 1/2)": [18, 34, 46, 47, 52, 56, 73, 76, 85, 93, 95, 98, 111, 111, 115, 125, 127, 131, 135, 143, 146, 148, 159, 164, 167, 174, 178, 181, 197, 200, 217, 220, 221, 231, 323, 324, 346, 347, 371, 373, 382, 383, 464, 465, 472, 474, 533, 534, 537, 537, 615, 616, 660, 662, 726, 726, 739, 742, 744, 746, 777, 778, 801, 802, 830, 833, 931, 931, 935, 936, 947, 947, 961, 962, 978, 979, 1015, 1015, 1085, 1086, 1095, 1097, 1199, 1199, 1234, 1235, 1351, 1354, 1358, 1359, 1387, 1396, 1399, 1402, 1435, 1437, 1459, 1460, 1537, 1541, 1554, 1558, 1604, 1607, 1634, 1635, 1658, 1658, 3211, 3211, 3212, 3213, 3219, 3219], "q = (1/2, 1/2, 0)": [21, 27, 29, 44, 50, 58, 67, 68, 74, 80, 100, 105, 112, 114, 116, 124, 131, 136, 141, 144, 147, 152, 156, 157, 163, 167, 177, 187, 197, 206, 209, 211, 236, 236, 322, 323, 347, 348, 372, 373, 381, 382, 464, 464, 476, 476, 534, 534, 536, 537, 615, 615, 659, 660, 726, 726, 735, 735, 745, 747, 782, 783, 801, 802, 831, 833, 930, 931, 935, 935, 947, 947, 959, 959, 981, 981, 1015, 1016, 1081, 1084, 1098, 1098, 1199, 1199, 1233, 1234, 1342, 1342, 1361, 1362, 1389, 1396, 1400, 1400, 1435, 1436, 1462, 1463, 1536, 1542, 1549, 1561, 1602, 1603, 1635, 1639, 1640, 1648, 3211, 3211, 3212, 3212, 3219, 3219], "q = (1, 0, 1/2)": [35, 35, 51, 51, 54, 54, 65, 65, 82, 82, 101, 101, 112, 112, 123, 123, 135, 135, 140, 140, 153, 153, 158, 158, 170, 170, 180, 180, 196, 196, 208, 208, 234, 234, 323, 323, 346, 346, 372, 372, 383, 383, 464, 464, 474, 474, 533, 533, 538, 538, 615, 615, 661, 661, 725, 725, 743, 743, 744, 744, 777, 777, 802, 802, 833, 833, 931, 931, 935, 935, 948, 948, 962, 962, 978, 978, 1015, 1015, 1085, 1085, 1096, 1096, 1199, 1199, 1234, 1234, 1350, 1350, 1358, 1358, 1390, 1390, 1401, 1401, 1436, 1436, 1460, 1460, 1538, 1538, 1555, 1555, 1604, 1604, 1635, 1635, 1655, 1655, 3211, 3211, 3212, 3212, 3219, 3219], "q = (0, 0, 1/2)": [43, 43, 53, 53, 62, 62, 70, 70, 84, 84, 99, 99, 112, 112, 117, 117, 128, 128, 143, 143, 152, 152, 163, 163, 168, 168, 178, 178, 196, 196, 208, 208, 235, 235, 324, 324, 346, 346, 372, 372, 383, 383, 464, 464, 474, 474, 533, 533, 537, 537, 615, 615, 661, 661, 727, 727, 742, 742, 744, 744, 777, 777, 802, 802, 831, 831, 931, 931, 935, 935, 948, 948, 962, 962, 978, 978, 1015, 1015, 1085, 1085, 1096, 1096, 1199, 1199, 1235, 1235, 1350, 1350, 1359, 1359, 1389, 1389, 1401, 1401, 1436, 1436, 1460, 1460, 1542, 1542, 1552, 1552, 1606, 1606, 1635, 1635, 1653, 1653, 3211, 3211, 3212, 3212, 3219, 3219]}, "dispersion_cm-1": {"(ζ, 0, 0)": {"ζ = 0": [0, 0, 0, 23, 26, 49, 65, 68, 84, 85, 95, 103, 108, 110, 121, 130, 134, "…", 3211, 3212, 3212, 3219, 3219], "ζ = 1/2*": [22, 29, 29, 40, 48, 61, 65, 67, 77, 78, 100, 104, 113, 116, 123, "…", 3211, 3211, 3212, 3212, 3219, 3219], "ζ = 1": [-13, 13, 37, 38, 51, 55, 58, 73, 81, 90, 91, 92, 116, 116, 122, "…", 3212, 3212, 3212, 3219, 3221]}, "(0, ζ, 0)": {"ζ = 0": [0, 0, 0, 23, 23, 49, 65, 68, 84, 86, 95, 103, 108, 110, 121, 130, 130, "…", 3211, 3212, 3212, 3212, 3219, 3221], "ζ = 1/2*": [-7, 11, 19, 34, 44, 54, 66, 67, 82, 87, 89, 96, 111, 117, 123, "…", 3211, 3212, 3212, 3212, 3219, 3221], "ζ = 1": [-13, 13, 37, 38, 51, 55, 58, 73, 81, 90, 91, 92, 116, 116, 122, "…", 3212, 3212, 3212, 3219, 3221]}, "(0, 0, ζ)": {"ζ = 0": [0, 0, 0, 23, 24, 49, 65, 68, 84, 85, 95, 103, 109, 111, 121, 130, 134, "…", 3211, 3212, 3213, 3219, 3219], "ζ = 1/4*": [20, 26, 34, 49, 51, 57, 67, 70, 82, 85, 102, 103, 108, 113, 115, "…", 3211, 3211, 3212, 3219, 3219], "ζ = 1/2": [43, 43, 53, 53, 62, 62, 70, 70, 85, 85, 99, 99, 112, 112, 117, 117, 128, 128, 143, 143, 152, 152, 163, 163, 168, 168, 178, 178, 195, 195, "…", 1635, 1635, 1653, 1653, 3211, 3211, 3212, 3212, 3219, 3219]}}, "density_of_states": {"bin_width_cm-1": 200, "percent_of_modes": [25, 11, 7, 11, 12, 7, 8, 8, 5, 0, 0, 0, 0, 0, 0, 0, 5], "percent_imaginary": "<0.1"}, "mean_frequency_cm-1": null, "zero_point_energy_meV_per_atom": null, "vibrational_entropy_J_per_K_mol_atoms": null, "isochoric_heat_capacity_J_per_K_mol_atoms": null}, "structure": {"cell": {"a": 9.814, "b": 17.765, "c": 7.04, "beta": 135.28}, "sites": [["K", "4e", 0, 0.0441, 0.25], ["C", "4e", 0, 0.6258, 0.25], ["C", "4e", 0, 0.7844, 0.25], ["C", "4e", 0, 0.8698, 0.25], ["C", "8f", 0.0584, 0.2549, 0.969], ["C", "8f", 0.061, 0.333, 0.9666], ["O", "8f", 0.0264, 0.0984, 0.9332], ["O", "8f", 0.1292, 0.4427, 0.1962], ["O", "8f", 0.2082, 0.3371, 0.4066], ["N", "8f", 0.137, 0.3739, 0.2058], ["H", "4e", 0, 0.5649, 0.25], ["H", "8f", 0.1038, 0.2246, 0.1397]], "relaxed_in": "r²SCAN+rVV10", "starting_structure": "a measured one from the Crystallography Open Database"}, "ground_state": {"method": "r²SCAN+rVV10", "program": "our DFT code", "energy_above_hull_meV_per_atom": 507, "magnetic_order": "none"}, "notes_on_the_results": {"notes": ["The force constants are from frozen waves at 6 distinct wavevectors, on a superlattice that is at least 13 Å across. One more wave was calculated, where the interpolation was imaginary.", "It isn't settled whether any mode is imaginary. The lowest calculated mode is 13i cm⁻¹ at the zone-boundary point q = (1, 0, 0) ≡ (0, 1, 0). That mode's stiffness is within the calculation's noise of zero. It has 51% of its kinetic energy on O, 28% on C and 13% on N, and moves the atoms mostly along a. O moves furthest.", "The sums over the modes don't count as values, since they need every mode to be real, which is in doubt. With every imaginary mode taken as a real one of the same size, the sums over the zone give a mean frequency of 841 cm⁻¹, a zero-point energy of 156.3 meV per atom, and at 298 K an entropy of 14.6 and a heat capacity of 12.0 J/(K·mol of atoms). The lowest gap in the spectrum runs from 240 to 322 cm⁻¹.", "The dispersion's lines are in the reciprocal axes of the conventional cell, and run from Γ up to the wave that doubles the primitive cell. A point with * is interpolated, which is least sure for the lowest branches, and can make a real mode imaginary. At ζ = 0 the longitudinal modes have their shift for that direction. Here the interpolation may well make the lowest modes too soft. Only the lowest and the highest modes are listed, and … stands for the rest.", "The remaining notes are on the crystal's structure and ground state.", "Its volume ends 7% smaller than in the measured structure from which it began."]}, "run_times": {"this_property": ["Our DFT code, r²SCAN+rVV10 single point, 333 runs: from 14 s (38 atoms, 72 k-points) to 60 s (114 atoms, 25 k-points) on 16 vCPUs (AMD EPYC), summing to 3.0 h.", "Our DFT code, r²SCAN DFPT permittivity and Born charges with their ground state (38 atoms, 32 k-points, further k-points of its own for the field's response): 44 s on 16 vCPUs (AMD EPYC).", "phonopy, phonon spectrum and thermal properties from given force constants (38 atoms): 32 s on 4 vCPUs (Intel Xeon).", "phonopy, phonon density of states from given force constants (38 atoms): 14 s on 4 vCPUs (Intel Xeon).", "phonopy, phonon dispersion from given force constants (38 atoms): 3 s on 4 vCPUs (Intel Xeon).", "Together these used 49 vCPU-hours."]}}